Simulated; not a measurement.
{"formula": "IrSb", "space_group": "P6_3/mmc", "property": "band gap", "method": {"name": "HSE06, without phonons or spin–orbit coupling, but for the values that name the coupling", "program": "dft", "known_error": "In our tests HSE06 closed several narrow gaps, of up to 0.3 eV, and an optical one of 0.75 eV. A zero can also be false where the real crystal has a lower symmetry."}, "values": {"band_gap_eV": 0.0, "band_gap_with_spin_orbit_eV": 0.0}, "structure": {"cell": {"a": 4.029, "c": 5.561}, "sites": [["Ir", "2a", 0, 0, 0], ["Sb", "2c", "1/3", "2/3", 0.25]], "relaxed_in": "r²SCAN", "starting_structure": "a calculated one from the Materials Project"}, "ground_state": {"method": "r²SCAN", "program": "dft", "energy_above_hull_meV_per_atom": 95, "band_gap_eV": 0.0, "band_gap_with_spin_orbit_eV": 0.0, "magnetic_order": "none"}, "notes_on_the_results": {"notes": ["When HSE06 is made self-consistent with spin–orbit coupling, there is still no gap."]}, "run_times": {"this_property": ["HSE06 single point with band energies (4 atoms, 245 k-points, bands at 7 k-points): 97 s on 16 vCPUs (AMD EPYC).", "r²SCAN+SOC single point with band energies (4 atoms, 384 k-points, with a search for the band edges): 36 s on 16 vCPUs (Intel Xeon).", "HSE06+SOC single point with band energies (4 atoms, 245 k-points, bands at 3 k-points): 1.9 min on 16 vCPUs (AMD EPYC).", "Together these used 66 vCPU-minutes."]}}